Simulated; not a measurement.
{"series": "Ions by the loss of H from TiHX3, in the gas", "what_changes": "the ligand X", "about": "These values are gathered from the members' own records, and the series may have further members that aren't given here. A pair of members is compared in the methods that have both. The methods disagree on it if two put it in opposite orders, each by more than any stated margin, and it's otherwise too close to tell if one is within that margin. Signs are counted likewise. A percentage is null where the mean size is within the margin. Agreement between methods doesn't show that they're right.", "quantities": [{"quantity": "the threshold at 0 K of dissociative attachment, with the electron on what is lost, in eV", "methods_and_checks": ["A threshold is the least energy that an electron has to bring for the parts at rest, with no barrier or resonance calculated, and a negative one means that the step gives out energy. Single points in PySCF, in a triple-zeta basis with diffuse functions (quadruple zeta for CCSD(T)), on ωB97X-D3(BJ) structures, with a shared spin–orbit shift and, unless the value is vertical, zero-point energy. A member may never have been made. Each ion has the lowest form that any start reached. Other isomers weren't searched for, and may lie lower. Thresholds of attachment aren't checked against measurements."], "members": [{"member": "e⁻ + TiH(iPr)3 → Ti(iPr)3 + H⁻ (X = iPr, isopropyl)", "note": "Ti(iPr)3 has 3 further Ti–H contacts at a bonding distance (2.05, 2.07, 2.19 Å) and 2 further Ti–C contacts at a bonding distance (2.45, 2.47 Å).", "ωB97M-V": 2.02, "PBE0-D3(BJ)": 2.13, "r²SCAN-D4": 2.21, "B2GP-PLYP-D3(BJ)": 2.46}, {"member": "e⁻ + TiH(vinyl)3 → Ti(vinyl)3 + H⁻ (X = vinyl, vinyl)", "note": "TiH(vinyl)3 has 3 further Ti–C contacts at a bonding distance (2.35 Å) and 3 further Ti–H contacts at a bonding distance (2.07 Å). Ti(vinyl)3 has 3 further Ti–C contacts at a bonding distance (2.35, 2.39, 2.43 Å) and 3 further Ti–H contacts at a bonding distance (2.05, 2.13, 2.17 Å).", "ωB97M-V": 1.59, "PBE0-D3(BJ)": 1.8, "r²SCAN-D4": 1.85, "B2GP-PLYP-D3(BJ)": 2.09, "CCSD(T)": 1.88}, {"member": "e⁻ + TiHF3 → TiF3 + H⁻ (X = F)", "ωB97M-V": 1.55, "PBE0-D3(BJ)": 1.68, "r²SCAN-D4": 1.84, "B2GP-PLYP-D3(BJ)": 1.8, "CCSD(T)": 1.69}, {"member": "e⁻ + TiHCl3 → TiCl3 + H⁻ (X = Cl)", "ωB97M-V": 1.25, "PBE0-D3(BJ)": 1.41, "r²SCAN-D4": 1.59, "B2GP-PLYP-D3(BJ)": 1.65, "CCSD(T)": 1.54}, {"member": "e⁻ + TiH(NHMe)3 → Ti(NHMe)3 + H⁻ (X = NHMe, methylamido)", "ωB97M-V": 1.91, "PBE0-D3(BJ)": 2.02, "r²SCAN-D4": 2.12, "B2GP-PLYP-D3(BJ)": 2.3, "CCSD(T)": 2.16}], "agreement": {"margin": 0.05, "all methods": {"on_each_member's_sign": {"agree": 5, "disagree": 0}, "on_each_pair's_order": {"agree": 9, "disagree": 0, "too_close_to_tell": 1}}, "PBE0-D3(BJ) against ωB97M-V": {"on_each_member's_sign": {"agree": 5, "disagree": 0}, "on_each_pair's_order": {"agree": 9, "disagree": 0, "too_close_to_tell": 1}, "mean_difference": 0.144, "mean_absolute_difference_as_percent_of_the_mean_size": 8.7, "mean_absolute_difference_in_changes_between_members_as_percent_of_their_mean_size": 13.2}, "r²SCAN-D4 against ωB97M-V": {"on_each_member's_sign": {"agree": 5, "disagree": 0}, "on_each_pair's_order": {"agree": 9, "disagree": 0, "too_close_to_tell": 1}, "mean_difference": 0.258, "mean_absolute_difference_as_percent_of_the_mean_size": 15.5, "mean_absolute_difference_in_changes_between_members_as_percent_of_their_mean_size": 20.0}, "B2GP-PLYP-D3(BJ) against ωB97M-V": {"on_each_member's_sign": {"agree": 5, "disagree": 0}, "on_each_pair's_order": {"agree": 9, "disagree": 0, "too_close_to_tell": 1}, "mean_difference": 0.396, "mean_absolute_difference_as_percent_of_the_mean_size": 23.8, "mean_absolute_difference_in_changes_between_members_as_percent_of_their_mean_size": 28.9}, "CCSD(T) against ωB97M-V": {"on_each_member's_sign": {"agree": 4, "disagree": 0}, "on_each_pair's_order": {"agree": 5, "disagree": 0, "too_close_to_tell": 1}, "mean_difference": 0.242, "mean_absolute_difference_as_percent_of_the_mean_size": 15.4, "mean_absolute_difference_in_changes_between_members_as_percent_of_their_mean_size": 24.3}}}, {"quantity": "the threshold at 0 K of dissociative ionisation, in eV", "methods_and_checks": ["A threshold is the least energy that an electron has to bring for the parts at rest, with no barrier or resonance calculated, and a negative one means that the step gives out energy. Single points in PySCF, in a triple-zeta basis with diffuse functions (quadruple zeta for CCSD(T)), on ωB97X-D3(BJ) structures, with a shared spin–orbit shift and, unless the value is vertical, zero-point energy. A member may never have been made. Each ion has the lowest form that any start reached. Other isomers weren't searched for, and may lie lower. The check that follows covers only the members that are marked as within it. On 16 measured thresholds of dissociative ionisation (of halomethanes, three hydrides and three carbonyls), ωB97M-V is off by a mean of 0.25 eV (2.1%), which passes the limit of 3% that was set beforehand, as do its trends."], "members": [{"member": "e⁻ + TiH(iPr)3 → Ti(iPr)3⁺ + H + 2 e⁻ (X = iPr, isopropyl)", "ωB97M-V": 8.09, "PBE0-D3(BJ)": 7.87, "r²SCAN-D4": 7.92, "B2GP-PLYP-D3(BJ)": 7.94}, {"member": "e⁻ + TiH(vinyl)3 → Ti(vinyl)3⁺ + H + 2 e⁻ (X = vinyl, vinyl)", "note": "TiH(vinyl)3 has 3 further Ti–C contacts at a bonding distance (2.35 Å) and 3 further Ti–H contacts at a bonding distance (2.07 Å).", "ωB97M-V": 8.59, "PBE0-D3(BJ)": 8.55, "r²SCAN-D4": 8.56, "B2GP-PLYP-D3(BJ)": 8.55, "CCSD(T)": 8.69}, {"member": "e⁻ + TiHF3 → TiF3⁺ + H + 2 e⁻ (X = F)", "ωB97M-V": 11.78, "PBE0-D3(BJ)": 11.63, "r²SCAN-D4": 11.57, "B2GP-PLYP-D3(BJ)": 11.66, "CCSD(T)": 11.82}, {"member": "e⁻ + TiHCl3 → TiCl3⁺ + H + 2 e⁻ (X = Cl)", "ωB97M-V": 11.19, "PBE0-D3(BJ)": 10.97, "r²SCAN-D4": 10.93, "B2GP-PLYP-D3(BJ)": 10.92, "CCSD(T)": 11.11}, {"member": "e⁻ + TiH(NHMe)3 → Ti(NHMe)3⁺ + H + 2 e⁻ (X = NHMe, methylamido)", "ωB97M-V": 8.61, "PBE0-D3(BJ)": 8.41, "r²SCAN-D4": 8.44, "B2GP-PLYP-D3(BJ)": 8.41, "CCSD(T)": 8.66}], "agreement": {"margin": 0.05, "all methods": {"on_each_member's_sign": {"agree": 5, "disagree": 0}, "on_each_pair's_order": {"agree": 9, "disagree": 0, "too_close_to_tell": 1}}, "PBE0-D3(BJ) against ωB97M-V": {"on_each_member's_sign": {"agree": 5, "disagree": 0}, "on_each_pair's_order": {"agree": 9, "disagree": 0, "too_close_to_tell": 1}, "mean_difference": -0.166, "mean_absolute_difference_as_percent_of_the_mean_size": 1.7, "mean_absolute_difference_in_changes_between_members_as_percent_of_their_mean_size": 4.3}, "r²SCAN-D4 against ωB97M-V": {"on_each_member's_sign": {"agree": 5, "disagree": 0}, "on_each_pair's_order": {"agree": 9, "disagree": 0, "too_close_to_tell": 1}, "mean_difference": -0.168, "mean_absolute_difference_as_percent_of_the_mean_size": 1.7, "mean_absolute_difference_in_changes_between_members_as_percent_of_their_mean_size": 5.0}, "B2GP-PLYP-D3(BJ) against ωB97M-V": {"on_each_member's_sign": {"agree": 5, "disagree": 0}, "on_each_pair's_order": {"agree": 9, "disagree": 0, "too_close_to_tell": 1}, "mean_difference": -0.156, "mean_absolute_difference_as_percent_of_the_mean_size": 1.6, "mean_absolute_difference_in_changes_between_members_as_percent_of_their_mean_size": 5.4}, "CCSD(T) against ωB97M-V": {"on_each_member's_sign": {"agree": 4, "disagree": 0}, "on_each_pair's_order": {"agree": 5, "disagree": 0, "too_close_to_tell": 1}, "mean_difference": 0.0275, "mean_absolute_difference_as_percent_of_the_mean_size": 0.7, "mean_absolute_difference_in_changes_between_members_as_percent_of_their_mean_size": 4.5}}}, {"quantity": "the threshold at 0 K of dissociative attachment, with the electron on what remains, in eV", "methods_and_checks": ["A threshold is the least energy that an electron has to bring for the parts at rest, with no barrier or resonance calculated, and a negative one means that the step gives out energy. Single points in PySCF, in a triple-zeta basis with diffuse functions (quadruple zeta for CCSD(T)), on ωB97X-D3(BJ) structures, with a shared spin–orbit shift and, unless the value is vertical, zero-point energy. A member may never have been made. Each ion has the lowest form that any start reached. Other isomers weren't searched for, and may lie lower. Thresholds of attachment aren't checked against measurements."], "members": [{"member": "e⁻ + TiH(iPr)3 → Ti(iPr)3⁻ (rearranged) + H (X = iPr, isopropyl)", "note": "Ti(iPr)3⁻ has 3 stretched or broken Ti–H bonds (3.03, 3.17, 3.24 Å). So this value isn't comparable with an intact ion's.", "ωB97M-V": 2.32, "PBE0-D3(BJ)": 2.26, "r²SCAN-D4": 2.5, "B2GP-PLYP-D3(BJ)": 2.53}, {"member": "e⁻ + TiH(vinyl)3 → Ti(vinyl)3⁻ (rearranged) + H (X = vinyl, vinyl)", "note": "TiH(vinyl)3 has 3 further Ti–C contacts at a bonding distance (2.35 Å) and 3 further Ti–H contacts at a bonding distance (2.07 Å). Ti(vinyl)3⁻ has 2 stretched or broken Ti–H bonds (3.19, 3.50 Å). So this value isn't comparable with an intact ion's. The methods disagree on the spin of Ti(vinyl)3⁻: the singlet is lower in B2GP-PLYP-D3(BJ), by up to 0.30 eV. The relaxed Ti(vinyl)3⁻ is taken as the triplet in every method. ωB97M-V is 0.40 eV from CCSD(T) for this value, so the main value is unsure. Its own record has more doubts.", "ωB97M-V": 1.75, "PBE0-D3(BJ)": 1.82, "r²SCAN-D4": 2.05, "B2GP-PLYP-D3(BJ)": 2.1, "CCSD(T)": 2.15}, {"member": "e⁻ + TiHF3 → TiF3⁻ + H (X = F)", "note": "In the reference determinant of CCSD(T), TiF3⁻ is a mixture of spins (⟨S²⟩ is 0.57, against 0.00 for a pure singlet), which makes CCSD(T) less sure.", "ωB97M-V": 1.25, "PBE0-D3(BJ)": 1.37, "r²SCAN-D4": 1.66, "B2GP-PLYP-D3(BJ)": 1.39, "CCSD(T)": 1.43}, {"member": "e⁻ + TiHCl3 → TiCl3⁻ + H (X = Cl)", "note": "ωB97M-V is 0.46 eV from CCSD(T) for this value, so the main value is unsure. CCSD(T) is unsure, since its triples move it by 0.69 eV for this value.", "ωB97M-V": -0.16, "PBE0-D3(BJ)": -0.04, "r²SCAN-D4": 0.43, "B2GP-PLYP-D3(BJ)": 0.16, "CCSD(T)": 0.3}, {"member": "e⁻ + TiH(NHMe)3 → Ti(NHMe)3⁻ + H (X = NHMe, methylamido)", "note": "The singlet of Ti(NHMe)3⁻ lies too close to its triplet to be sure of its spin.", "ωB97M-V": 2.81, "PBE0-D3(BJ)": 2.7, "r²SCAN-D4": 2.95, "B2GP-PLYP-D3(BJ)": 2.99, "CCSD(T)": 3.02}], "agreement": {"margin": 0.05, "all methods": {"on_each_member's_sign": {"agree": 4, "disagree": 1}, "on_each_pair's_order": {"agree": 10, "disagree": 0}}, "PBE0-D3(BJ) against ωB97M-V": {"on_each_member's_sign": {"agree": 4, "disagree": 0, "too_close_to_tell": 1}, "on_each_pair's_order": {"agree": 10, "disagree": 0}, "mean_difference": 0.028, "mean_absolute_difference_as_percent_of_the_mean_size": 5.8, "mean_absolute_difference_in_changes_between_members_as_percent_of_their_mean_size": 9.1}, "r²SCAN-D4 against ωB97M-V": {"on_each_member's_sign": {"agree": 4, "disagree": 1}, "on_each_pair's_order": {"agree": 10, "disagree": 0}, "mean_difference": 0.324, "mean_absolute_difference_as_percent_of_the_mean_size": 19.5, "mean_absolute_difference_in_changes_between_members_as_percent_of_their_mean_size": 16.1}, "B2GP-PLYP-D3(BJ) against ωB97M-V": {"on_each_member's_sign": {"agree": 4, "disagree": 1}, "on_each_pair's_order": {"agree": 10, "disagree": 0}, "mean_difference": 0.24, "mean_absolute_difference_as_percent_of_the_mean_size": 14.5, "mean_absolute_difference_in_changes_between_members_as_percent_of_their_mean_size": 8.0}, "CCSD(T) against ωB97M-V": {"on_each_member's_sign": {"agree": 3, "disagree": 1}, "on_each_pair's_order": {"agree": 6, "disagree": 0}, "mean_difference": 0.312, "mean_absolute_difference_as_percent_of_the_mean_size": 20.9, "mean_absolute_difference_in_changes_between_members_as_percent_of_their_mean_size": 10.9}}}]}